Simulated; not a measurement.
{"formula": "CaCrO4", "space_group": "Cmcm", "property": "Bader charges", "method": {"name": "r²SCAN, with Bader's analysis of the density", "program": "our DFT code", "known_error": "In our tests on over 100 crystals, our DFT code's and VASP's mean charges of an element differed by 0.01 e in the median, and by about 0.3 e at most, in perchlorates, where our DFT code's match a calculation with all the electrons."}, "notes": ["Sites are numbered by element in the order of the structure's list, and are given only where an element's atoms differ by 0.05 e or more.", "A Bader charge is not an oxidation state: in a salt it's usually smaller, and in an alloy it also counts how the atoms share the space.", "Our own script averages the atoms' charges, and gives any maximum of the density on a bond between two like atoms of a non-metal or metalloid to those atoms.", "The remaining notes are on the crystal's structure and ground state.", "In a chromate or an alkali metal's vanadate, the gap in r²SCAN can be too wide, as four were by 15 to 23% in our tests."], "structure": {"cell": {"a": 5.674, "b": 8.735, "c": 7.357}, "sites": [["Ca", "4a", 0, 0, 0], ["Cr", "4c", 0, 0.3657, 0.25], ["O", "8f", 0, 0.2611, 0.0689], ["O", "8g", 0.2416, 0.474, 0.25]], "relaxed_in": "r²SCAN", "starting_structure": "a guess, made by putting other elements into another crystal's structure, and relaxing or resizing it with learned potentials"}, "values": {"mean_charges_e": {"Ca": 1.67, "Cr": 2.21, "O": -0.97}, "charges_of_unlike_sites_e": {"O1": -0.9, "O2": -1.04}, "mean_basin_volumes_Å3": {"Ca": 12.2, "Cr": 7.3, "O": 17.6}}, "ground_state": {"method": "r²SCAN", "program": "our DFT code", "energy_above_hull_meV_per_atom": 41, "magnetic_order": "none"}, "notes_on_the_results": {"notes": ["The remaining notes are on the crystal's structure and ground state.", "The crystal lies 41 meV per atom above another structure of this formula, a measured one (COD 1010939) in space group I4_1/amd."]}, "run_times": {"this_property": ["Our DFT code, r²SCAN single point with Bader charges (12 atoms, 245 k-points): 18 s on 4 vCPUs (AMD EPYC)."]}}